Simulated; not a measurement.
{"formula": "Mo5Ge3", "space_group": "I4/mcm", "property": "vacancy", "of": {"defect": "Ge vacancy", "site": ["Ge", "4a", 0, 0, 0.25], "charge": 0}, "method": {"name": "r²SCAN supercell, relaxed in a fixed cell", "program": "dft", "known_error": "In 25 pure metals the vacancy's energy was 0.3 eV from the measured one on average and up to 1.1 eV off; no alloy or metallic compound was checked, and of magnetic compounds only two oxides, whose O vacancies were 0.3 and 0.9 eV too high."}, "notes": ["It is in a supercell of 48 atoms that repeats every 9.8 Å.", "In the compound the chemical potential of Ge is at most its element's, and wherever it is lower, the vacancy costs less by as much.", "An element's sites are numbered in the order in which the structure lists them."], "structure": {"cell": {"a": 9.847, "c": 4.958}, "sites": [["Mo", "4b", 0, 0.5, 0.25], ["Mo", "16k", 0.0775, 0.23, 0], ["Ge", "4a", 0, 0, 0.25], ["Ge", "8h", 0.1678, 0.6678, 0]], "relaxed_in": "r²SCAN", "starting_structure": "a calculated one from the Materials Project"}, "values": {"formation_energy_with_its_atom_put_in_its_element_eV": 0.95, "the_same_with_no_atom_moved_eV": 1.57, "element_as": "Ge (space group Fd-3m)", "change_of_net_moment_muB": 0.0}, "ground_state": {"method": "r²SCAN", "program": "dft", "energy_above_hull_meV_per_atom": 47, "magnetic_order": "none"}, "notes_on_the_results": {"notes": ["Of the sites that DFT relaxed, the cheapest is Ge1.", "Relaxing moves the nearest atoms: 2 Ge by 0.32 Å inwards on average; 8 Mo by 0.01 Å outwards on average.", "A learned potential (PET-OMat) gave DFT its first guess, and found no other low minimum by pushing the atoms around this vacancy. From the undistorted crystal, DFT reached the same energy. A further site was relaxed only with that potential, which puts Ge2 higher, though it can misrank them."]}, "run_times": {"this_property": ["The learned potential PET-OMat, relaxations of a supercell with a vacancy (47 atoms, 2 defect positions): 21 s on 16 vCPUs (Intel Xeon).", "r²SCAN relaxation in a fixed cell, 3 runs (3×3×3 k-mesh): from 29 s (48 atoms, 5 steps) to 50 s (47 atoms, 6 steps) on 16 vCPUs (AMD EPYC), summing to 1.9 min.", "r²SCAN single point, 3 runs (47 atoms): from 43 s (3×3×3 k-mesh, spin-polarised) to 1.9 min (200 k-points) on 16 vCPUs (AMD EPYC), summing to 3.6 min.", "r²SCAN single point, 5 runs: from 23 s (16 atoms, 81 k-points) to 4.1 min (16 atoms, 600 k-points) on 4 vCPUs, summing to 11 min.", "Together these used 2.3 vCPU-hours.", "Its runs, timed or not, include those on the perfect crystal, but not any shared ones behind its element's energy."]}}